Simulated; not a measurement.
{"formula": "SrMg3Si2", "space_group": "C2/m", "property": "band gap", "method": {"name": "HSE06, without phonons or spin–orbit coupling", "program": "dft", "known_error": "In our tests HSE06 closed several narrow gaps, of up to 0.3 eV, and an optical one of 0.75 eV. A zero can also be false where the real crystal has a lower symmetry."}, "structure": {"cell": {"a": 17.832, "b": 4.351, "c": 10.921, "beta": 104.17}, "sites": [["Sr", "2a", 0, 0, 0], ["Sr", "4i", 0.1545, 0, 0.7039], ["Mg", "2d", 0, 0.5, 0.5], ["Mg", "4i", 0.0432, 0, 0.3417], ["Mg", "4i", 0.2143, 0, 0.3933], ["Mg", "4i", 0.323, 0, 0.027], ["Mg", "4i", 0.3759, 0, 0.7879], ["Si", "4i", 0.1969, 0, 0.1359], ["Si", "4i", 0.3571, 0, 0.5346], ["Si", "4i", 0.4675, 0, 0.2117]], "relaxed_in": "r²SCAN", "starting_structure": "a calculated one from the Alexandria database"}, "values": {"band_gap_eV": 0.0}, "ground_state": {"method": "r²SCAN", "program": "dft", "energy_above_hull_meV_per_atom": 52, "band_gap_eV": 0.0, "magnetic_order": "none"}, "run_times": {"this_property": ["HSE06 single point with band energies (18 atoms, 36 k-points, bands at 10 k-points): 5.9 min on 16 vCPUs (AMD EPYC)."]}}